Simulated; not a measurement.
{"formula": "TiNi9As2", "space_group": "P4/mmm", "property": "relaxed structure and formation energy", "method": {"name": "r²SCAN", "program": "dft", "known_error": "On magnetic metals in our tests, it missed measured formation enthalpies by 0.08 eV per atom and volumes by 2% on average. Its competing phases and elements may have used any of our builds. Put on one zero, their energies agreed within 0.13 meV per atom in nine of ten, but about one magnetic run in fifty ended in another state."}, "notes": ["A learned potential took the relaxation's first steps, and DFT finished it. No distortion of lower symmetry was looked for, except any that an order of spins or orbitals brings, so the crystal may be unstable against one.", "The hull is built from a list of measured and predicted phases of these elements, in the same method. Most of those were relaxed by a learned potential and then loosely by DFT, which in a few left the potential's cell as it was.", "In our tests the cohesive energies of 22 transition metals missed by 0.4 eV per atom on average, and a compound carries its elements' errors in proportion.", "The states at the Fermi level are averaged over about 0.1 eV.", "A label such as Ni1 counts that element's sites, in the structure's order.", "The formation energy is relative to ω-Ti (lower in r²SCAN than its usual form), ferromagnetic fcc Ni and black As (not its usual form).", "Our list of phases has no other structure of this formula, so none was compared."], "caution": "Some of these results are doubtful; see the notes after them.", "values": {"formation_energy_eV_per_atom": -0.23, "energy_above_hull_meV_per_atom": 52, "cohesive_energy_eV_per_atom": 4.59, "band_gap_eV": 0.0, "states_at_fermi_level_per_eV_per_atom": 0.6, "unenhanced_sommerfeld_coefficient_mJ_per_K2_per_mol_of_atoms": 1.41, "density_g_per_cm3": 8.92, "volume_Å3_per_atom": 11.27, "magnetic_order": "ferromagnetic", "kind_of_order_is_decided_in_this_method": false, "net_moment_μB_per_formula_unit": 0.88, "dimensions_of_bonding": 3, "is_polar": false, "nearest_neighbours_Å": {"Ni–Ni": 2.5, "Ni–As": 2.51, "Ti–Ni": 2.51}, "neighbours": {"Ti": "12 Ni (4 at 2.51 and 8 at 2.52 Å) [cuboctahedron]", "Ni1": "4 Ti at 2.51 Å and 8 Ni at 2.52 Å [cuboctahedron]", "Ni2": "8 Ni (4 at 2.50 and 4 at 2.51 Å) and 4 As at 2.52 Å", "Ni3": "8 Ni (4 at 2.50 and 4 at 2.53 Å) and 4 As at 2.51 Å", "Ni4": "2 As at 2.51 Å, 8 Ni (4 at 2.51, 2 at 2.52 and 2 at 2.53 Å) and 2 Ti at 2.52 Å", "As": "12 Ni (8 at 2.51 and 4 at 2.52 Å) [AsNi₁₂ cuboctahedron]"}, "shortest_distances_of_other_pairs_Å": {"Ti–Ti": 3.55}, "lowest_mixture_of_other_formulas": [{"formula": "Ni12As5", "space_group": "I4/m", "share_of_atoms": 0.567, "formation_energy_eV_per_atom": -0.224, "structure_is_by_analogy": true}, {"formula": "TiNi3", "space_group": "P6_3/mmc", "share_of_atoms": 0.333, "formation_energy_eV_per_atom": -0.465, "structure_is_from": "the Materials Project"}, {"formula": "Ni", "share_of_atoms": 0.1}], "energy_above_that_mixture_meV_per_atom": 52}, "structure": {"cell": {"a": 3.554, "c": 10.707}, "sites": [["Ti", "1a", 0, 0, 0], ["Ni", "1c", 0.5, 0.5, 0], ["Ni", "2e", 0, 0.5, 0.5], ["Ni", "2h", 0.5, 0.5, 0.3354], ["Ni", "4i", 0, 0.5, 0.1673], ["As", "2g", 0, 0, 0.333]], "relaxed_in": "r²SCAN", "before_relaxation": {"source": "a calculated one from the Alexandria database", "space_group": "P4/mmm", "cell": {"a": 3.596, "c": 10.806}, "sites": [["Ti", "1a", 0, 0, 0], ["Ni", "1c", 0.5, 0.5, 0], ["Ni", "2e", 0, 0.5, 0.5], ["Ni", "2h", 0.5, 0.5, 0.3353], ["Ni", "4i", 0, 0.5, 0.167], ["As", "2g", 0, 0, 0.3337]]}}, "notes_on_the_results": {"notes": ["Through their 4 As, Ni2 and Ni3 each share edges with 12 Ni, and corners with 20 Ni (Ni–As–Ni 119 to 180°). Through its 2 As, Ni4 shares edges with 3 Ni, and corners with 16 Ni (Ni–As–Ni 60 to 180°). That count leaves out Ti.", "The relaxed crystal is itself among the listed phases, one from Alexandria.", "The magnetic order is undecided, since the lowest states are too close to rank with confidence. DFT often gives a metal weak moments that the real one lacks, so this one's may not be real."]}, "run_times": {"relaxation_and_ground_state": ["The learned potential PET-OMat, first guess at the structure, which DFT may not use (12 atoms): 9 s on 4 vCPUs (Intel Xeon).", "r²SCAN single point, 3 runs (12 atoms): from 14 s (256 k-points, light settings) to 41 s (100 k-points, spin-polarised) on 4 vCPUs (Intel Xeon), summing to 79 s.", "r²SCAN single point, 4 runs (spin-polarised): from 29 s (24 atoms, 128 k-points, light settings) to 83 s (24 atoms, 392 k-points) on 16 vCPUs (Intel Xeon), summing to 3.0 min.", "r²SCAN relaxation (12 atoms, 288 k-points, spin-polarised, 5 steps): 24 s on 16 vCPUs (Intel Xeon).", "r²SCAN single point (12 atoms, 256 k-points, spin-polarised, light settings): 4.6 min on 4 vCPUs (Intel Xeon).", "r²SCAN single point, 7 runs (spin-polarised, light settings): from 85 s (24 atoms, 128 k-points) to 3.7 min (48 atoms, 64 k-points) on 16 vCPUs (Intel Xeon), summing to 17 min.", "r²SCAN single point with band energies (12 atoms, 784 k-points, bands at 175 k-points, spin-polarised): 22 s on 16 vCPUs (AMD EPYC).", "Together these used 5.9 vCPU-hours."]}}